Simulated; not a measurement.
{"formula": "MnOF", "space_group": "Imma", "property": "altermagnetism and spin splitting", "method": {"name": "r²SCAN+U (U = 1.7 eV on Mn)", "program": "dft", "known_error": "Its classing of a given order agreed with a second analysis for all 137 antiferromagnets in our tests, so it is as sure as the calculated order and structure."}, "notes": ["The remaining notes are on the crystal's structure and ground state.", "In our tests on oxides, the gap in r²SCAN with a U missed measured ones by 0.5 eV on average, and was about as often too wide as too narrow.", "r²SCAN+U can choose the wrong magnetic order, or give one to a crystal that really has none."], "structure": {"cell": {"a": 3.757, "b": 4.312, "c": 9.229}, "sites": [["Mn", "4e", 0, 0.25, 0.1342], ["O", "4e", 0, 0.25, 0.3366], ["F", "4e", 0, 0.25, 0.9241]], "relaxed_in": "r²SCAN+U (U = 1.7 eV on Mn)", "starting_structure": "a calculated one from the Materials Project"}, "values": {"is_altermagnet": false, "largest_spin_moment_within_a_sphere_μB": 3.29}, "ground_state": {"method": "r²SCAN+U", "program": "dft", "energy_above_hull_meV_per_atom": 36, "magnetic_order": "antiferromagnetic"}, "notes_on_the_results": {"notes": ["In the calculated order, spins are opposed in all of the Mn–Mn pairs at 2.85 Å and in half at 3.28 Å. The real crystal's pattern can be another.", "It isn't an altermagnet, since a translation takes one spin's atoms to the other's, which makes the two spins' bands the same at every k-point. None of the orders that were searched is one.", "The remaining notes are on the crystal's structure and ground state.", "The crystal's relaxation began in space group C2/m with 6 atoms in the primitive cell, and ended within 0.03 Å of the higher symmetry of space group Imma.", "Another structure of this formula, one from the Materials Project in space group Cmmm, lies 22 meV per atom below the crystal."]}}